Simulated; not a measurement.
{"formula": "Ge3AsTe4", "space_group": "Imm2", "property": "optical response and colour of a metal", "method": {"name": "r²SCAN+rVV10", "program": "dft", "known_error": "In our tests on 21 metals, its reflectance near 633 nm missed the measured one by 4 percentage points in the median, but by 19 to 28 in copper, TiN and AuAl₂, and in an earlier test by 38 in VN."}, "notes": ["The spectrum is that of independent particles, without local fields or spin–orbit coupling. The free electrons' damping isn't calculated, but taken as 0.1 eV. The transitions between bands are smeared by 0.1 eV, and their lifetimes, which would smooth peaks and dips, are left out.", "A reflectance is a flat surface's at normal incidence, and the colour is that of its mirror reflection in daylight. They and ε are means over polarisations. The film is free-standing and has that mean ε, and the sunlight is AM1.5G. The sphere is far smaller than the wavelength, and a value for a range is a mean over photon energy.", "The lowest plasmon is taken as the first energy at which ε₁ rises through zero with an ε₂ under 2, or under 5 if that zero is sharp. The strongest peak of energy loss can lie far higher."], "values": {"unscreened_plasma_energy_of_free_electrons_eV": 4.73, "least_unscreened_plasma_energy_over_polarisations_eV": 4.53, "polarisation_of_plasmon_and_onset": "none, as they are those of the mean ε", "lowest_plasmon_eV": 5.8, "interband_onset_eV": null, "reflectance_percent": {"450 nm": 79, "550 nm": 79, "633 nm": 77, "650 nm": 77}, "permittivity_at_633_nm": {"ε1": -25, "ε2": 35}, "interband_ε2": {"0.5 eV": 57, "0.75 eV": 79, "1 eV": 123, "1.25 eV": 84, "1.5 eV": 65, "2 eV": 35, "3 eV": 11, "5 eV": 1.7}, "plasmonic_quality_−ε1/ε2_at_633_nm": 0.7, "colour_CIELAB": {"L*": 91, "a*": 0, "b*": 0, "C*": 0}, "sunlight_absorbed_by_an_opaque_piece_percent": 23, "daylight_through_a_10_nm_film_percent": 11, "width_of_hyperbolic_range_eV": 0.0, "absorption_of_a_small_sphere_in_water_um2_per_um3": {"400 to 700 nm": 6.6, "700 to 1350 nm": 1.8}, "mean_interband_ε2_from_800_to_2500_nm": 84}, "structure": {"cell": {"a": 5.93, "b": 11.799, "c": 5.961}, "sites": [["Ge", "2a", 0, 0, 0], ["Ge", "4d", 0, 0.2502, 0.499], ["As", "2b", 0, 0.5, 0.0174], ["Te", "2a", 0, 0, 0.5313], ["Te", "2b", 0, 0.5, 0.519], ["Te", "4d", 0, 0.2504, 0.0312]], "relaxed_in": "r²SCAN+rVV10", "starting_structure": "a calculated one from the Alexandria database"}, "ground_state": {"method": "r²SCAN+rVV10", "program": "dft", "energy_above_hull_meV_per_atom": 84, "magnetic_order": "none"}, "notes_on_the_results": {"notes": ["The free electrons' plasma energy is 4.73 eV (5.0 along a, 4.7 along b and 4.5 along c). The mean ε₁ first rises through zero at 0.56 eV, but with an ε₂ of 62 that is too damped to count as a plasmon. The lowest zero that is sharp, or has little loss, is the plasmon at 5.80 eV. By axis, the lowest plasmons are: 5.79 eV (a zero at 0.54 eV is too damped) along a, 5.77 eV (a zero at 0.54 eV is too damped) along b and 5.87 eV (a zero at 0.62 eV is too damped) along c.", "Up to 8 eV, the mean ε₂ of the transitions between bands has local peaks of 128 at 1.0 eV and 6.4 at 6.6 eV. It is already over 1 at 0.3 eV, the lowest energy that is looked at, so no onset is given. A clear window, in which it stays under 1 just above the plasmon, is looked for only where the plasmon lies under 5 eV.", "At 633 nm, by axis, ε is −36 + 28i along a, −34 + 31i along b and −4.4 + 47i along c. Depending on the polarisation, it reflects 83% along a, 81% along b and 68% along c, a contrast of 15 points.", "The absorption of a small sphere of it in water has no strong, clear peak between 0.5 and 5 eV, but rises to 322 μm² per μm³ by 5 eV. The sphere's plasmon needs ε₁ near −3.5 and a small ε₂.", "From 0.98 eV to 1.22 eV, ε₁ is negative for one polarisation and positive for another, and that is the widest of several such stretches. But to count as hyperbolic it has to be larger in size than ε₂ in both, and no such range is 0.05 eV wide. Within that stretch it comes nearest at 1.07 eV, where ε is −26 + 126i along a, 1.0 + 172i along b and 18 + 89i along c."]}, "run_times": {"this_property": ["r²SCAN+rVV10 single point with independent-particle optics (8 atoms, 300 k-points, 58 empty bands): 50 min on 4 vCPUs (AMD EPYC)."]}}